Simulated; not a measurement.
{"formula": "HfZrFeRu", "space_group": "F-43m", "property": "magnetocrystalline anisotropy and orbital moments", "method": {"name": "r²SCAN with spin–orbit coupling, in the projected form, by second variation, summed by tetrahedra", "program": "dft", "known_error": "On 20 ferromagnetic metals in our tests, given their measured structures and orders, it had the measured easy direction for 16 and the anisotropy constant within a factor of two for 10, but another order can reverse its sign. r²SCAN has no unique form for spins that can tilt. On 60 random magnets with small cells, in the DFT code but with smearing, older PAW data and coarser k-meshes, the spin–orbit part in its multicollinear form, which we trust less, differed from the projected form's by a median of 21%, and had the other sign for 6. In the projected form, second variation came within 10% of self-consistent runs for 56 of the 58 of those that had both."}, "notes": ["With so heavy an element, second variation can be a third off a self-consistent result.", "The anisotropy is for 0 K, and includes the dipolar energy. We haven't tested the orbital moments against measurements.", "The remaining notes are on the crystal's structure and ground state.", "r²SCAN puts the magnetic metals Cr, Fe and Co too low in energy beside many of their compounds, so one that has been made can seem unstable, most of all where that element is among its competing phases.", "r²SCAN can give a metal moments that are too large, or that the real one lacks, and can choose the wrong order."], "caution": "The crystal's structure or ground state is in some doubt; see the notes after the results.", "values": {"anisotropy_constant_MJ_per_m3": 0.45, "anisotropy_energy_meV_per_magnetic_atom": 0.19, "easy_axis": "c", "direction_is_clear_of_the_k_point_error": true, "orbital_moments_μB": {"spins along c": {"Fe": 0.017, "Ru": 0.001}, "spins along a": {"Fe": 0.017, "Ru": 0.004}}}, "structure": {"cell": {"a": 6.418}, "sites": [["Hf", "4a", 0, 0, 0], ["Zr", "4b", 0.5, 0.5, 0.5], ["Fe", "4c", 0.25, 0.25, 0.25], ["Ru", "4d", 0.75, 0.75, 0.75]], "relaxed_in": "r²SCAN", "starting_structure": "a calculated one from the Alexandria database"}, "ground_state": {"method": "r²SCAN", "program": "dft", "energy_above_hull_meV_per_atom": 93, "magnetic_order": "antiferromagnetic"}, "notes_on_the_results": {"notes": ["In the calculated order, spins are opposed in 2/3 of the Fe–Fe pairs at 4.54 Å and in none at 6.42 Å. The real crystal's pattern can be another.", "Spin–orbit coupling is added to the collinear state by second variation. In r²SCAN the spin moments within atomic spheres are Fe ±1.34, Ru ±0.12 μB.", "The easy axis is c. Spins at right angles to it, along a, cost 0.186 meV per magnetic atom more, so K = 0.45 MJ/m³, to within about 0.03 from the k-points and how they are summed. The order has less symmetry than the crystal, and this is for the domain whose spins are reversed by the shortest step along [011] and kept by that along [110].", "In meV per magnetic atom, the energy along a less that along c is made of +0.186 from spin–orbit coupling in second variation with smearing, +0.003 from removing the smearing and −0.004 from the dipolar fields between the atoms (without a sample's shape). Half the change in each element's spin–orbit energy is Hf +0.190, Zr +0.052, Fe −0.003, Ru −0.065. That splits what two elements cause together equally between them, and would add up to the first part if second order were exact.", "Orbital moments are means over a site's atoms, projected on orthogonalised (Löwdin) atomic orbitals, in second variation, and positive where parallel to the atom's spin.", "The dipolar part is summed over the spin density of the run without spin–orbit coupling. It leaves out each atom's field on itself, taking an atom to be all the points that lie nearest to it.", "In its projected form, r²SCAN sees the spin density only along the direction that is being tested, so a tilt of the spins away from that direction has no exchange field.", "The finest k-mesh has 2,048 points. The directions' energies are summed on it by tetrahedra, which have no smearing but converge more slowly with the k-mesh. The density, the spin and orbital moments and the elements' shares have a Gaussian smearing of 0.1 eV. The PAW data and the cutoff, of 561 eV, are the defaults of the DFT code.", "The remaining notes are on the crystal's structure and ground state.", "In its magnetic order, a distortion strains the crystal by up to 0.3%, which is averaged out in the structure that is given."]}, "run_times": {"this_property": ["r²SCAN single point (8 atoms, 256 k-points, spin-polarised): 36 s on 4 vCPUs (Intel Xeon).", "NumPy and SciPy, dipolar sum over the spin density: 5 s on 4 vCPUs (Intel Xeon).", "r²SCAN single point with force-theorem magnetic anisotropy, continued from the converged state (8 atoms, 256 k-points, 2,048-point k-mesh for the non-self-consistent bands, spin-polarised): 4.9 min on 4 vCPUs (Intel Xeon).", "Together these used 22 vCPU-minutes."]}}